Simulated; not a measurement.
{"formula": "Au2NbVS4", "space_group": "P-6m2", "property": "surface energy and work function", "of": {"face": "(1 0 -1 0)", "terminations": ["Nb, with Au2S4 at 0.95 Å beneath it as cut", "V, with Au2S4 at 0.96 Å beneath it as cut"]}, "method": {"name": "r²SCAN on a slab", "program": "dft", "known_error": "In our r²SCAN tests on four faces of Fe and Ni, work functions were 0.25 to 1.0 eV too low, and Fe's mean surface energy matched measurement; other magnets' are untested."}, "notes": ["The slab was started in the crystal's magnetic order, and no other was tried at the face.", "The surface stress is rough: in our test on one face of a metal, it went from 0.8 to 1.9 N/m with the mesh and the thickness.", "The moments are sizes, for each element's outermost atoms, however deep those lie. Each is within a sphere whose radius is about 0.4 of its atom's shortest bond, so a change in that bond at the face changes the value by that alone.", "The cut breaks 4.0 Nb–Nb (3.32 Å), 4.0 Nb–S (2.47 Å), 4.0 V–S (2.37 Å) and 4.0 V–V (3.32 Å) bonds per nm², for the two new faces together.", "The slab's two sides differ, so its energy and stress are their means, and any pair of numbers is in the order of the terminations.", "The slab is bare and stoichiometric. A learned potential (PET-OMat) chose its cut and starting positions, from which r²SCAN relaxed it, with its middle held. A reconstruction may have been missed, and no other thickness was tried.", "The values leave out spin–orbit coupling.", "The remaining notes are on the crystal's structure and ground state.", "r²SCAN can give a metal moments that are too large, or that the real one lacks, and can choose the wrong order."], "caution": "The crystal's structure or ground state is in some doubt; see the notes after the results.", "values": {"mean_surface_energy_J_per_m2": 0.93, "work_function_eV": [4.55, 4.77], "mean_tensile_surface_stress_averaged_over_directions_N_per_m": -0.1, "outer_atoms_move_out_from_slab_middle_A": [{"Nb": -0.25}, {"V": -0.44}], "moment_within_spheres_of_topmost_atoms_μB": [{"V": 1.11}, {"V": 1.97}], "their_moment_within_spheres_in_the_crystal_μB": [{"V": 1.03}, {"V": 1.03}]}, "structure": {"cell": {"a": 3.319, "c": 15.202}, "sites": [["Au", "2g", 0, 0, 0.2549], ["Nb", "1c", "1/3", "2/3", 0], ["V", "1f", "2/3", "1/3", 0.5], ["S", "2g", 0, 0, 0.102], ["S", "2g", 0, 0, 0.4072]], "relaxed_in": "r²SCAN", "starting_structure": "a calculated one from the Open Quantum Materials Database", "slab": {"atoms": 32, "thickness_A": 11.5, "surface_cell": {"a": 3.31, "b": 15.2, "gamma": 90.0}}}, "ground_state": {"method": "r²SCAN", "program": "dft", "energy_above_hull_meV_per_atom": 3, "magnetic_order": "antiferromagnetic"}, "notes_on_the_results": {"notes": ["The remaining notes are on the crystal's structure and ground state.", "In its magnetic order, a distortion strains the crystal by up to 0.3% and shifts atoms by up to 0.03 Å, which is averaged out in the structure that is given.", "The ground state's bands, in r²SCAN, touch or overlap only slightly, and that functional can close a real gap.", "The ground state leaves out spin–orbit coupling, which would change its few states at the Fermi level."]}, "run_times": {"this_property": ["The learned potential PET-OMat, first guess at the structure, which DFT may not use (16 atoms): 8 s on 4 vCPUs (AMD EPYC).", "The learned potential PET-OMat, screening and relaxations of candidate slabs, 4 runs: from 63 s (at most 96 atoms, 1 face) to 3.6 min (at most 96 atoms, 9 faces) on 16 vCPUs, summing to 8.5 min.", "r²SCAN relaxation in a fixed cell, 6 runs (spin-polarised, cell with vacuum): from 2.2 min (32 atoms, 44 k-points, 5 steps) to 25 min (64 atoms, 18 k-points, 12 steps) on 16 vCPUs (Intel Xeon), summing to 48 min.", "r²SCAN single point, 8 runs (spin-polarised): from 1.9 min (16 atoms, 816 k-points) to 14 min (64 atoms, 36 k-points, cell with vacuum) on 16 vCPUs (Intel Xeon), summing to 43 min.", "r²SCAN single point with band energies (64 atoms, 36 k-points, bands at 17 k-points, spin-polarised, cell with vacuum): 22 min on 16 vCPUs (Intel Xeon).", "Together these used 33 vCPU-hours.", "These runs were for 5 cuts of its faces together."]}}